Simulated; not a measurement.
{"material": "amorphous SiO₂/largely crystalline HfO₂ with an oxide layer of 75% Zr and 25% Dy", "family": "dipole layers between amorphous silica and largely crystalline hafnia", "design": {"dopant": "Dy", "codopant": "Zr", "share": 75}, "added_cations_1e14_per_cm2": {"Dy": 1.81, "Zr": 5.44}, "method": "Learned potentials made this structure. NEP89 quenched the two films, and PET-MAD relaxed them, and then, with every mass set to 25 u, melted the middle of the stack at 5000 K, held it at 3200 K for 4.5 ps, cooled it to 1400 K in 9 ps and then to 100 K, and relaxed it. r²SCAN in our DFT code at 500 eV (PAW, Γ point, dipole correction) then relaxed it for up to 12 steps, towards 0.12 eV/Å. Atoms tagged 0 stayed where the potentials put them, and those tagged 2 moved as one body. The undoped stacks' and crystalline oxides' values were calculated beforehand in our DFT code, with the same PAW files. A threshold shift is the vacuum step of a blank, which is the same stack with a layer of HfO₂, less this stack's. The learned potential is poor for open 4f shells, so it melted Y in place of Dy, and only the DFT relaxation tells the two apart. There Dy is trivalent, with its 4f electrons held in the core, so their levels are left out of the gap.", "check_against_measurements": "This method missed its check: for six elements, differences between mean shifts were 0.32 V off, where 0.25 was allowed and predicting no change gives 0.44. That supports a large change's direction, and not its size. The other quantities are unchecked. Measured with Dy alone, in other stacks: about −0.25 V from a 1 nm cap, of which an unknown share reached the interface (Van Elshocht et al., Journal of Vacuum Science and Technology B 27, 209, 2009). No measured shift was compared for Zr.", "limits": "There is no silicon channel, gate metal or fixed charge, and the layer was put at the interface by hand. The potentials have no explicit long-range electrostatics. PET-MAD's energies favour large dipoles more than r²SCAN's do, so it probably exaggerates differences between layers. The slab's free faces can set its gap. The melt's height is fixed by an assumed volume for each oxide, which the added thickness mostly repeats.", "note": "This is one small glass. Its step scatters from glass to glass by 0.6 to 1.2 V, depending on the layer, so only the mean of many is a prediction. A state's shares are as our DFT code divides it among the atoms, and another division would give other shares.", "caution": "Some of these results are doubtful; see the notes after them.", "zero_of_the_shifts": "The blank only adds HfO₂ to HfO₂, which should shift nothing, yet its vacuum step lies 0.26 ± 0.05 V from that of the stack with no layer, for an unknown cause. So the zero of these shifts is unsure by about that much, and those from the blank were mostly more negative than the measured ones. This layer's mean shift is negative from the blank and positive from the stack with no layer, so the calculation doesn't show which way it moves a threshold.", "threshold_shift_of_all_cells_V": {"mean": -0.199, "standard_error": 0.063, "cells": 128, "mean_from_the_stack_with_no_layer": 0.065}, "r2SCAN": {"vacuum_step_hafnia_less_silica_eV": -1.776, "slab_gap_eV": 4.145, "highest_filled_state_shares": {"O": 0.96, "Si": 0.01, "Hf": 0.01, "Dy": 0.0, "Zr": 0.02}, "lowest_empty_state_shares": {"O": 0.38, "Si": 0.0, "Hf": 0.45, "Dy": 0.0, "Zr": 0.16}, "threshold_shift_V": -0.015, "largest_force_left_eV_per_angstrom": 0.107, "dopants": {"Dy": {"effective_coordination_number": 6.0, "oxygen_bond_angstrom": 2.334, "share_of_its_oxygens_on_Si": 0.36, "share_of_its_oxygens_on_Hf": 0.55}, "Zr": {"effective_coordination_number": 4.96, "oxygen_bond_angstrom": 2.076, "share_of_its_oxygens_on_Si": 0.38, "share_of_its_oxygens_on_Hf": 0.42}}, "Si_O_Si_bridges": 43, "oxygens_on_one_Si": 10, "O_O_bonds": 0}, "structure_from_the_learned_potentials": {"cell_angstrom": [10.5, 10.5, 29.0], "elements": "O O Si O Si O Si O O O O Si O Si O O Si O O O O O O Si O O O O Si O O O Si Si Si O O Si O O Si O Si O O Si Si O O Si O Si Si O Si Si O O O O O O O O O O O Si O O Si Si Hf O O Hf O Hf Hf O O O O O O Hf O Hf O O O O O Hf Hf O Hf Hf O O Hf Hf O O Hf Hf Hf O O Hf O Hf O O O O O O Hf Hf O O O Hf O Hf O O O O O O O O O O O O Hf O O O Hf Hf Dy Zr Zr Dy O O O O O O Zr O O O O Zr O O O Zr Zr O O", "tags": "11100011000100101010111111001111011110100100110001010000101110011011010122222211221222221121222212211121121121211122221212121121112111112112112111111111111111111111111", "positions_angstrom": [[8.041, 3.386, 10.249], [4.009, 6.723, 8.79], [0.419, 6.184, 10.788], [10.055, 2.446, 8.902], [4.059, 4.326, 5.952], [10.076, 6.903, 7.744], [0.336, 5.639, 15.124], [1.342, 2.097, 15.212], [9.13, 8.247, 5.865], [6.52, 6.773, 7.707], [8.006, 0.011, 5.797], [4.091, 7.952, 9.868], [5.602, 4.932, 5.886], [1.937, 6.441, 5.644], [1.13, 7.223, 9.707], [5.473, 0.71, 6.535], [3.12, 5.699, 11.571], [7.048, 4.171, 7.939], [5.173, 10.284, 12.177], [9.766, 10.467, 7.65], [9.367, 0.407, 10.164], [5.671, 8.223, 9.888], [3.385, 9.376, 9.438], [3.003, 0.516, 9.361], [5.318, 4.425, 9.614], [7.272, 7.867, 12.127], [3.003, 5.303, 5.106], [2.064, 6.485, 7.269], [0.227, 0.865, 10.998], [0.069, 7.188, 15.566], [2.962, 4.84, 10.172], [4.114, 4.938, 12.644], [3.913, 1.186, 6.379], [8.093, 7.112, 10.982], [6.955, 4.422, 9.576], [3.688, 7.226, 11.287], [9.621, 6.855, 11.477], [9.46, 9.825, 6.16], [7.341, 5.764, 10.414], [7.665, 1.368, 7.992], [1.809, 9.397, 5.902], [8.181, 7.948, 9.584], [6.841, 5.403, 6.884], [6.835, 9.361, 7.911], [3.132, 1.176, 13.054], [9.7, 3.348, 10.208], [6.793, 7.977, 8.766], [0.389, 10.054, 5.376], [3.007, 0.001, 5.669], [5.26, 3.919, 13.275], [3.948, 2.685, 5.66], [3.971, 5.086, 8.919], [1.074, 7.456, 8.105], [0.328, 6.162, 5.339], [9.141, 1.09, 8.666], [9.542, 6.713, 6.217], [5.323, 2.56, 12.349], [3.537, 4.511, 7.433], [3.964, 1.297, 10.425], [4.838, 3.357, 14.763], [10.363, 4.815, 10.1], [3.166, 1.264, 7.824], [1.465, 8.93, 7.464], [10.398, 2.458, 11.386], [10.22, 10.438, 15.326], [2.218, 7.992, 5.14], [6.713, 4.715, 13.554], [7.884, 4.7, 14.753], [8.254, 5.712, 6.104], [1.492, 0.673, 9.953], [6.946, 0.243, 7.041], [4.395, 1.198, 12.013], [9.782, 8.853, 23.456], [2.778, 2.355, 21.888], [8.027, 4.759, 23.883], [8.031, 0.945, 22.368], [9.776, 2.358, 21.885], [4.529, 0.945, 22.371], [4.582, 5.244, 18.365], [7.933, 3.738, 20.065], [2.779, 7.603, 21.871], [1.03, 9.997, 23.888], [7.664, 8.774, 17.238], [8.033, 10.002, 23.889], [9.78, 5.076, 22.069], [6.281, 8.854, 23.46], [6.279, 10.33, 22.079], [1.032, 6.191, 22.351], [6.23, 3.928, 18.138], [7.937, 3.136, 15.208], [4.527, 10.001, 23.894], [10.007, 9.151, 18.05], [9.785, 7.604, 21.869], [2.781, 3.609, 23.469], [6.28, 3.612, 23.464], [8.028, 2.316, 23.84], [2.797, 2.64, 19.743], [9.778, 3.61, 23.467], [9.782, 10.33, 22.073], [9.459, 5.065, 14.371], [4.372, 0.078, 18.253], [7.964, 5.09, 18.521], [4.532, 2.314, 23.845], [4.504, 3.741, 19.922], [6.295, 7.875, 19.833], [1.03, 0.944, 22.367], [9.711, 2.603, 19.775], [1.045, 6.462, 20.177], [1.03, 7.555, 23.827], [9.773, 7.774, 19.737], [1.03, 4.753, 23.885], [1.014, 5.237, 18.38], [2.896, 4.047, 17.909], [4.952, 8.843, 17.117], [6.28, 5.077, 22.063], [8.033, 7.561, 23.822], [6.275, 2.356, 21.884], [2.782, 5.074, 22.071], [2.784, 7.857, 19.741], [8.031, 6.194, 22.349], [2.57, 6.641, 18.089], [4.532, 4.758, 23.885], [8.03, 6.428, 20.216], [2.78, 8.852, 23.459], [1.005, 1.243, 20.284], [8.16, 10.486, 18.402], [1.026, 2.31, 23.842], [4.465, 6.443, 20.105], [6.36, 6.57, 18.278], [2.61, 1.247, 18.276], [6.282, 7.606, 21.87], [9.381, 3.686, 18.029], [1.001, 3.752, 19.743], [1.811, 5.409, 14.515], [8.199, 1.202, 20.183], [6.282, 0.714, 18.719], [4.534, 7.56, 23.822], [1.045, 8.982, 20.099], [6.206, 2.523, 19.765], [2.78, 10.328, 22.075], [9.729, 6.321, 18.312], [4.596, 8.983, 19.774], [4.531, 6.192, 22.35], [1.064, 10.428, 18.71], [9.759, 2.219, 16.187], [6.399, 7.456, 16.191], [9.362, 8.76, 15.901], [2.739, 3.754, 15.584], [0.522, 0.13, 12.407], [7.757, 8.231, 14.787], [1.539, 5.887, 11.929], [7.899, 1.055, 16.696], [4.751, 1.195, 16.633], [0.588, 4.647, 16.457], [6.228, 9.054, 13.354], [6.627, 0.283, 14.322], [5.064, 8.029, 14.678], [9.983, 1.189, 18.228], [8.002, 8.963, 19.875], [1.585, 0.381, 14.113], [4.509, 6.164, 16.478], [4.382, 1.242, 20.176], [2.447, 9.313, 15.068], [6.307, 1.696, 15.549], [3.382, 8.01, 16.233], [2.618, 9.207, 18.026], [7.511, 5.63, 16.064]]}, "structure_after_r2SCAN": {"cell_angstrom": [10.5, 10.5, 29.0], "elements": "O O Si O Si O Si O O O O Si O Si O O Si O O O O O O Si O O O O Si O O O Si Si Si O O Si O O Si O Si O O Si Si O O Si O Si Si O Si Si O O O O O O O O O O O Si O O Si Si Hf O O Hf O Hf Hf O O O O O O Hf O Hf O O O O O Hf Hf O Hf Hf O O Hf Hf O O Hf Hf Hf O O Hf O Hf O O O O O O Hf Hf O O O Hf O Hf O O O O O O O O O O O O Hf O O O Hf Hf Dy Zr Zr Dy O O O O O O Zr O O O O Zr O O O Zr Zr O O", "tags": "11100011000100101010111111001111011110100100110001010000101110011011010122222211221222221121222212211121121121211122221212121121112111112112112111111111111111111111111", "positions_angstrom": [[8.017, 3.367, 10.251], [4.004, 6.72, 8.777], [0.362, 6.193, 10.758], [10.055, 2.446, 8.902], [4.059, 4.326, 5.952], [10.076, 6.903, 7.744], [-0.051, 5.864, 14.951], [1.11, 2.192, 15.0], [9.13, 8.247, 5.865], [6.52, 6.773, 7.707], [8.006, 0.011, 5.797], [4.072, 7.956, 9.839], [5.602, 4.932, 5.886], [1.937, 6.441, 5.644], [1.117, 7.222, 9.708], [5.473, 0.71, 6.535], [3.027, 5.702, 11.515], [7.048, 4.171, 7.939], [4.904, 10.227, 12.063], [9.766, 10.467, 7.65], [9.292, 0.416, 10.154], [5.653, 8.227, 9.874], [3.357, 9.374, 9.427], [2.941, 0.506, 9.318], [5.297, 4.422, 9.625], [7.19, 7.855, 12.008], [3.003, 5.303, 5.106], [2.064, 6.485, 7.269], [0.172, 0.859, 10.946], [-0.461, 7.343, 15.459], [2.909, 4.846, 10.124], [3.849, 4.856, 12.657], [3.913, 1.186, 6.379], [8.076, 7.096, 10.936], [6.936, 4.402, 9.568], [3.67, 7.205, 11.264], [9.589, 6.873, 11.473], [9.46, 9.825, 6.16], [7.338, 5.747, 10.378], [7.665, 1.368, 7.992], [1.809, 9.397, 5.902], [8.195, 7.93, 9.547], [6.841, 5.403, 6.884], [6.835, 9.361, 7.911], [2.945, 1.222, 12.954], [9.673, 3.348, 10.2], [6.793, 7.977, 8.766], [0.389, 10.054, 5.376], [3.007, 0.001, 5.669], [5.057, 3.868, 13.206], [3.948, 2.685, 5.66], [3.962, 5.087, 8.908], [1.074, 7.456, 8.105], [0.328, 6.162, 5.339], [9.141, 1.09, 8.666], [9.542, 6.713, 6.217], [5.204, 2.488, 12.321], [3.537, 4.511, 7.433], [3.856, 1.358, 10.356], [4.616, 3.294, 14.665], [10.315, 4.822, 10.077], [3.166, 1.264, 7.824], [1.465, 8.93, 7.464], [10.387, 2.456, 11.368], [9.904, 10.496, 15.153], [2.218, 7.992, 5.14], [6.453, 4.745, 13.372], [7.654, 4.661, 14.524], [8.254, 5.712, 6.104], [1.423, 0.631, 9.898], [6.946, 0.243, 7.041], [4.21, 1.182, 11.938], [9.269, 8.668, 23.075], [2.265, 2.171, 21.507], [7.514, 4.575, 23.502], [7.518, 0.761, 21.987], [9.263, 2.173, 21.504], [4.016, 0.761, 21.99], [4.104, 5.036, 18.045], [7.462, 3.537, 19.624], [2.266, 7.419, 21.49], [0.517, 9.813, 23.507], [7.057, 8.757, 16.889], [7.52, 9.817, 23.508], [9.267, 4.892, 21.688], [5.768, 8.67, 23.079], [5.766, 10.146, 21.698], [0.519, 6.007, 21.97], [5.738, 3.734, 17.778], [7.755, 3.065, 14.825], [4.014, 9.816, 23.513], [9.422, 9.063, 17.709], [9.272, 7.419, 21.488], [2.268, 3.424, 23.088], [5.766, 3.428, 23.083], [7.515, 2.131, 23.459], [2.321, 2.412, 19.354], [9.265, 3.425, 23.086], [9.268, 10.146, 21.692], [9.156, 5.245, 14.089], [3.883, -0.19, 17.776], [7.497, 4.945, 18.125], [4.018, 2.129, 23.464], [4.008, 3.554, 19.57], [5.764, 7.716, 19.466], [0.517, 0.76, 21.986], [9.259, 2.456, 19.432], [0.542, 6.275, 19.806], [0.517, 7.371, 23.446], [9.242, 7.638, 19.371], [0.517, 4.569, 23.504], [0.474, 5.029, 18.084], [2.4, 3.841, 17.568], [4.373, 8.46, 16.806], [5.767, 4.892, 21.682], [7.52, 7.377, 23.441], [5.762, 2.172, 21.503], [2.269, 4.889, 21.69], [2.268, 7.672, 19.337], [7.518, 6.01, 21.968], [2.076, 6.425, 17.723], [4.018, 4.574, 23.504], [7.515, 6.249, 19.838], [2.267, 8.668, 23.078], [0.552, 1.036, 19.903], [7.648, 10.388, 18.101], [0.513, 2.126, 23.46], [3.965, 6.273, 19.747], [5.852, 6.381, 17.931], [2.16, 1.024, 17.855], [5.769, 7.422, 21.489], [9.12, 3.664, 17.733], [0.553, 3.56, 19.466], [1.563, 6.036, 14.6], [7.683, 1.046, 19.836], [5.744, 0.533, 18.355], [4.02, 7.376, 23.441], [0.519, 8.797, 19.7], [5.702, 2.336, 19.387], [2.267, 10.144, 21.694], [9.238, 6.213, 17.962], [4.077, 8.818, 19.4], [4.017, 6.008, 21.969], [0.57, 10.247, 18.308], [9.491, 2.163, 15.886], [5.892, 7.262, 15.908], [8.781, 8.866, 15.591], [2.465, 3.998, 15.286], [0.392, 0.068, 12.321], [7.301, 7.938, 14.563], [1.464, 5.875, 11.91], [7.494, 1.064, 16.449], [4.435, 0.808, 16.133], [0.215, 4.656, 16.046], [5.91, 8.874, 13.133], [6.542, 0.016, 14.122], [4.64, 7.796, 14.351], [9.525, 1.092, 17.91], [7.472, 8.798, 19.524], [1.385, 0.424, 14.008], [4.01, 5.769, 16.093], [3.879, 1.056, 19.808], [2.103, 9.239, 14.829], [5.993, 1.527, 15.192], [2.77, 7.666, 15.776], [2.076, 8.981, 17.645], [7.193, 5.44, 15.904]]}, "notes_on_the_results": {"known_limit": "Where our DFT code holds a lanthanide's 4f shell in the core, it uses pslibrary's PAW files with an added f projector. That projector was set by agreement with VASP, so a repeat in VASP isn't wholly independent. "}, "run_times": ["melt and quench of 2 cells with the learned potential PET-MAD, 64 runs (167 atoms): 2,020 to 5,222 s each on 4 vCPUs (AMD EPYC, Intel Xeon).", "r²SCAN relaxation in our DFT code, 128 runs (167 atoms): 122 to 805 s each on 16 vCPUs (AMD EPYC, Intel Xeon).", "HSE06 single point in our DFT code, 4 runs (167 atoms): 458 to 646 s each on 16 vCPUs (AMD EPYC)."]}